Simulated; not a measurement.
{"material": "amorphous Ga₀.₉Nb₀.₁O₁.₆ on GaN", "family": "amorphous insulators on GaN and silicon carbide", "design": {"channel": "GaN", "host": "Ga", "guest": "Nb", "share": 0.1, "nitrogen": 0}, "what": "one periodic stack of amorphous Ga₀.₉Nb₀.₁O₁.₆ and GaN(0001), with two interfaces", "formula": "Ga163Nb5H18N120O86", "method": "Quenched from the melt with the learned potential PET-MAD, and partly relaxed in r²SCAN with the channel's inner planes held. The barriers use this stack's line-up, HSE06 edges for the channel, and dielectric-dependent PBE0 edges for the vibrating glass. The channel is two mirrored halves, whose backs are capped with hydrogen and face each other across a gap.", "check_against_measurements": {"summary": "Barriers for holes were compared with 18 photoemission values from three groups, mostly of simple oxides on GaN. A change of insulator within one group's values was 0.63 eV off, against 1.03 eV for predicting no change, but among the metal oxides alone it was hardly better than predicting no change. Barriers for electrons failed the same check (1.6 eV off, no better than no change), and oxynitrides, the interface's own dipole and the other properties are unchecked.", "properties": {"barrier for holes": {"bar": "missed, with an error in a change of 0.63 eV, where 0.5 was allowed and predicting no change gives 1.03", "least_change_taken_as_resolved": "0.65 eV"}}, "failed": {"barrier for electrons": "an error in a change of 1.63 eV, against a bar of 0.50 and 1.60 for predicting no change"}}, "known_limit": "Against 12 measured cases on GaN and SiC, ten of this method's conduction edges were within about 0.8 eV, as often high as low. MgO's was about 3 eV too low, and that of an oxide of Al and Ti 1.5 eV too high. So a change in the barrier for electrons between insulators was no better than predicting none.", "caveats": ["By our own rule, a cell is partly crystallised if its cations' strongest Bragg peak is over half a perfect crystal's. Glassy ones have 0.15 to 0.4 of it, and some lie between.", "The hybrid's gaps of these glasses can miss those of real films by about 2 eV either way. Silica's is 9.9 eV against a measured 8.9 (Afanas'ev and Stesmans, 2000), and MgO's barriers on GaN are 2.3 eV for holes and 0.1 for electrons, against a measured 1.2 and 2.8 (Supardan and colleagues, 2019)."], "against_photoemission": "This very pair wasn't compared. In the check's Ga₂O₃ on GaN, the insulator's conduction edge over the channel's valence edge is 0.38 eV below one group's measured value, and the barrier for holes is within 0.1 eV of one group's measured value. This design may miss by another amount.", "quench_ps": 14.1, "partly_crystallised": false, "strongest_bragg_peak_of_the_cations": 0.292, "barriers_ev": {"electrons": -0.025, "holes": 2.006}, "r2scan_gap_at_one_k_point_ev": 1.677, "largest_force_left_ev_angstrom": 0.089, "structure_from_learned_potential": {"lattice_angstrom": [[9.567, 5.524, 0.0], [-9.567, 5.524, 0.0], [0.0, 0.0, 48.303]], "sites_fractional": [["Ga", 0.003, 0.498, 0.5801], ["Ga", 0.1693, 0.8296, 0.5817], ["Ga", 0.9994, 0.9983, 0.5796], ["Ga", 0.167, 0.3309, 0.5829], ["Ga", 0.3345, 0.6638, 0.5799], ["Ga", 0.334, 0.1601, 0.5813], ["Ga", 0.4952, 0.4959, 0.5809], ["Ga", 0.668, 0.831, 0.5801], ["Ga", 0.5033, 0.9966, 0.5786], ["Ga", 0.6662, 0.3323, 0.5807], ["Ga", 0.8346, 0.6616, 0.5808], ["Ga", 0.8341, 0.1632, 0.5796], ["N", 0.1682, 0.665, 0.5671], ["N", 0.3341, 0.9958, 0.5673], ["N", 0.1693, 0.165, 0.5685], ["N", 0.3306, 0.496, 0.5672], ["N", 0.5013, 0.8291, 0.5666], ["N", 0.4985, 0.33, 0.5678], ["N", 0.6666, 0.662, 0.5684], ["N", 0.8325, 0.9967, 0.5662], ["N", 0.668, 0.167, 0.5672], ["N", 0.8341, 0.4951, 0.5671], ["N", 0.002, 0.8306, 0.5684], ["N", 0.0015, 0.3302, 0.5676], ["Ga", 0.167, 0.6667, 0.5271], ["Ga", 0.3329, 0.9994, 0.5271], ["Ga", 0.1675, 0.1673, 0.5277], ["Ga", 0.3325, 0.4991, 0.5272], ["Ga", 0.5001, 0.8324, 0.5266], ["Ga", 0.4998, 0.3329, 0.5274], ["Ga", 0.6666, 0.6658, 0.5275], ["Ga", 0.833, 0.9996, 0.5265], ["Ga", 0.6673, 0.1674, 0.527], ["Ga", 0.8334, 0.499, 0.527], ["Ga", 0.0006, 0.8328, 0.5275], ["Ga", 0.0009, 0.3332, 0.5273], ["N", 0.0, 0.5, 0.5138], ["N", 0.1667, 0.8333, 0.5138], ["N", 0.0, 0.0, 0.5138], ["N", 0.1667, 0.3333, 0.5138], ["N", 0.3333, 0.6667, 0.5138], ["N", 0.3333, 0.1667, 0.5138], ["N", 0.5, 0.5, 0.5138], ["N", 0.6667, 0.8333, 0.5138], ["N", 0.5, 0.0, 0.5138], ["N", 0.6667, 0.3333, 0.5138], ["N", 0.8333, 0.6667, 0.5138], ["N", 0.8333, 0.1667, 0.5138], ["Ga", 0.0, 0.5, 0.4733], ["Ga", 0.1667, 0.8333, 0.4733], ["Ga", 0.0, 0.0, 0.4733], ["Ga", 0.1667, 0.3333, 0.4733], ["Ga", 0.3333, 0.6667, 0.4733], ["Ga", 0.3333, 0.1667, 0.4733], ["Ga", 0.5, 0.5, 0.4733], ["Ga", 0.6667, 0.8333, 0.4733], ["Ga", 0.5, 0.0, 0.4733], ["Ga", 0.6667, 0.3333, 0.4733], ["Ga", 0.8333, 0.6667, 0.4733], ["Ga", 0.8333, 0.1667, 0.4733], ["N", 0.1667, 0.6667, 0.4601], ["N", 0.3333, 1.0, 0.4601], ["N", 0.1667, 0.1667, 0.4601], ["N", 0.3333, 0.5, 0.4601], ["N", 0.5, 0.8333, 0.4601], ["N", 0.5, 0.3333, 0.4601], ["N", 0.6667, 0.6667, 0.4601], ["N", 0.8333, 1.0, 0.4601], ["N", 0.6667, 0.1667, 0.4601], ["N", 0.8333, 0.5, 0.4601], ["N", 0.0, 0.8333, 0.4601], ["N", 1.0, 0.3333, 0.4601], ["Ga", 0.1667, 0.6667, 0.4196], ["Ga", 0.3333, 1.0, 0.4196], ["Ga", 0.1667, 0.1667, 0.4196], ["Ga", 0.3333, 0.5, 0.4196], ["Ga", 0.5, 0.8333, 0.4196], ["Ga", 0.5, 0.3333, 0.4196], ["Ga", 0.6667, 0.6667, 0.4196], ["Ga", 0.8333, 1.0, 0.4196], ["Ga", 0.6667, 0.1667, 0.4196], ["Ga", 0.8333, 0.5, 0.4196], ["Ga", 0.0, 0.8333, 0.4196], ["Ga", 1.0, 0.3333, 0.4196], ["N", 0.0, 0.5, 0.4063], ["N", 0.1667, 0.8333, 0.4063], ["N", 0.0, 0.0, 0.4063], ["N", 0.1667, 0.3333, 0.4063], ["N", 0.3333, 0.6667, 0.4063], ["N", 0.3333, 0.1667, 0.4063], ["N", 0.5, 0.5, 0.4063], ["N", 0.6667, 0.8333, 0.4063], ["N", 0.5, 0.0, 0.4063], ["N", 0.6667, 0.3333, 0.4063], ["N", 0.8333, 0.6667, 0.4063], ["N", 0.8333, 0.1667, 0.4063], ["Ga", 0.0, 0.5, 0.3658], ["Ga", 0.1667, 0.8333, 0.3658], ["Ga", 0.0, 0.0, 0.3658], ["Ga", 0.1667, 0.3333, 0.3658], ["Ga", 0.3333, 0.6667, 0.3658], ["Ga", 0.3333, 0.1667, 0.3658], ["Ga", 0.5, 0.5, 0.3658], ["Ga", 0.6667, 0.8333, 0.3658], ["Ga", 0.5, 0.0, 0.3658], ["Ga", 0.6667, 0.3333, 0.3658], ["Ga", 0.8333, 0.6667, 0.3658], ["Ga", 0.8333, 0.1667, 0.3658], ["N", 0.1667, 0.6667, 0.3525], ["N", 0.3333, 1.0, 0.3525], ["N", 0.1667, 0.1667, 0.3525], ["N", 0.3333, 0.5, 0.3525], ["N", 0.5, 0.8333, 0.3525], ["N", 0.5, 0.3333, 0.3525], ["N", 0.6667, 0.6667, 0.3525], ["N", 0.8333, 1.0, 0.3525], ["N", 0.6667, 0.1667, 0.3525], ["N", 0.8333, 0.5, 0.3525], ["N", 0.0, 0.8333, 0.3525], ["N", 1.0, 0.3333, 0.3525], ["H", 0.3333, 1.0, 0.3314], ["H", 0.1667, 0.1667, 0.3314], ["H", 0.3333, 0.5, 0.3314], ["H", 0.5, 0.8333, 0.3314], ["H", 0.6667, 0.6667, 0.3314], ["H", 0.6667, 0.1667, 0.3314], ["H", 0.8333, 0.5, 0.3314], ["H", 0.0, 0.8333, 0.3314], ["H", 1.0, 0.3333, 0.3314], ["Ga", 0.9988, 0.4961, 0.0014], ["Ga", 0.1718, 0.8355, 0.001], ["Ga", 0.0028, 0.9988, 0.998], ["Ga", 0.1628, 0.327, 0.9998], ["Ga", 0.3291, 0.6648, 0.9958], ["Ga", 0.3357, 0.1681, 0.0016], ["Ga", 0.4981, 0.4991, 0.0031], ["Ga", 0.6689, 0.8257, 0.995], ["Ga", 0.502, 0.0001, 0.9977], ["Ga", 0.6647, 0.3328, 1.0], ["Ga", 0.8398, 0.668, 0.0005], ["Ga", 0.8284, 0.1615, 0.0024], ["N", 0.166, 0.6658, 0.0132], ["N", 0.3389, 0.0013, 0.0134], ["N", 0.1666, 0.164, 0.0135], ["N", 0.3276, 0.4985, 0.0124], ["N", 0.5021, 0.8312, 0.0098], ["N", 0.501, 0.3329, 0.0148], ["N", 0.6694, 0.6651, 0.0132], ["N", 0.8328, 0.9937, 0.0118], ["N", 0.6621, 0.165, 0.0137], ["N", 0.8321, 0.4975, 0.0133], ["N", 0.0047, 0.8358, 0.0137], ["N", 0.9986, 0.3287, 0.0143], ["Ga", 0.1674, 0.6668, 0.0533], ["Ga", 0.3348, 0.0002, 0.0536], ["Ga", 0.1661, 0.166, 0.0536], ["Ga", 0.3314, 0.5002, 0.0531], ["Ga", 0.5007, 0.8329, 0.0516], ["Ga", 0.5004, 0.333, 0.0544], ["Ga", 0.6678, 0.6678, 0.0534], ["Ga", 0.8331, 0.9976, 0.0527], ["Ga", 0.6651, 0.1661, 0.0537], ["Ga", 0.8329, 0.4996, 0.0537], ["Ga", 0.001, 0.8343, 0.0536], ["Ga", 0.0002, 0.3327, 0.0541], ["N", 0.0, 0.5, 0.067], ["N", 0.1667, 0.8333, 0.067], ["N", 0.0, 0.0, 0.067], ["N", 0.1667, 0.3333, 0.067], ["N", 0.3333, 0.6667, 0.067], ["N", 0.3333, 0.1667, 0.067], ["N", 0.5, 0.5, 0.067], ["N", 0.6667, 0.8333, 0.067], ["N", 0.5, 0.0, 0.067], ["N", 0.6667, 0.3333, 0.067], ["N", 0.8333, 0.6667, 0.067], ["N", 0.8333, 0.1667, 0.067], ["Ga", 0.0, 0.5, 0.1075], ["Ga", 0.1667, 0.8333, 0.1075], ["Ga", 0.0, 0.0, 0.1075], ["Ga", 0.1667, 0.3333, 0.1075], ["Ga", 0.3333, 0.6667, 0.1075], ["Ga", 0.3333, 0.1667, 0.1075], ["Ga", 0.5, 0.5, 0.1075], ["Ga", 0.6667, 0.8333, 0.1075], ["Ga", 0.5, 0.0, 0.1075], ["Ga", 0.6667, 0.3333, 0.1075], ["Ga", 0.8333, 0.6667, 0.1075], ["Ga", 0.8333, 0.1667, 0.1075], ["N", 0.1667, 0.6667, 0.1208], ["N", 0.3333, 1.0, 0.1208], ["N", 0.1667, 0.1667, 0.1208], ["N", 0.3333, 0.5, 0.1208], ["N", 0.5, 0.8333, 0.1208], ["N", 0.5, 0.3333, 0.1208], ["N", 0.6667, 0.6667, 0.1208], ["N", 0.8333, 1.0, 0.1208], ["N", 0.6667, 0.1667, 0.1208], ["N", 0.8333, 0.5, 0.1208], ["N", 0.0, 0.8333, 0.1208], ["N", 1.0, 0.3333, 0.1208], ["Ga", 0.1667, 0.6667, 0.1613], ["Ga", 0.3333, 1.0, 0.1613], ["Ga", 0.1667, 0.1667, 0.1613], ["Ga", 0.3333, 0.5, 0.1613], ["Ga", 0.5, 0.8333, 0.1613], ["Ga", 0.5, 0.3333, 0.1613], ["Ga", 0.6667, 0.6667, 0.1613], ["Ga", 0.8333, 1.0, 0.1613], ["Ga", 0.6667, 0.1667, 0.1613], ["Ga", 0.8333, 0.5, 0.1613], ["Ga", 0.0, 0.8333, 0.1613], ["Ga", 1.0, 0.3333, 0.1613], ["N", 0.0, 0.5, 0.1746], ["N", 0.1667, 0.8333, 0.1746], ["N", 0.0, 0.0, 0.1746], ["N", 0.1667, 0.3333, 0.1746], ["N", 0.3333, 0.6667, 0.1746], ["N", 0.3333, 0.1667, 0.1746], ["N", 0.5, 0.5, 0.1746], ["N", 0.6667, 0.8333, 0.1746], ["N", 0.5, 0.0, 0.1746], ["N", 0.6667, 0.3333, 0.1746], ["N", 0.8333, 0.6667, 0.1746], ["N", 0.8333, 0.1667, 0.1746], ["Ga", 0.0, 0.5, 0.2151], ["Ga", 0.1667, 0.8333, 0.2151], ["Ga", 0.0, 0.0, 0.2151], ["Ga", 0.1667, 0.3333, 0.2151], ["Ga", 0.3333, 0.6667, 0.2151], ["Ga", 0.3333, 0.1667, 0.2151], ["Ga", 0.5, 0.5, 0.2151], ["Ga", 0.6667, 0.8333, 0.2151], ["Ga", 0.5, 0.0, 0.2151], ["Ga", 0.6667, 0.3333, 0.2151], ["Ga", 0.8333, 0.6667, 0.2151], ["Ga", 0.8333, 0.1667, 0.2151], ["N", 0.1667, 0.6667, 0.2283], ["N", 0.3333, 1.0, 0.2283], ["N", 0.1667, 0.1667, 0.2283], ["N", 0.3333, 0.5, 0.2283], ["N", 0.5, 0.8333, 0.2283], ["N", 0.5, 0.3333, 0.2283], ["N", 0.6667, 0.6667, 0.2283], ["N", 0.8333, 1.0, 0.2283], ["N", 0.6667, 0.1667, 0.2283], ["N", 0.8333, 0.5, 0.2283], ["N", 0.0, 0.8333, 0.2283], ["N", 1.0, 0.3333, 0.2283], ["H", 0.3333, 1.0, 0.2494], ["H", 0.1667, 0.1667, 0.2494], ["H", 0.3333, 0.5, 0.2494], ["H", 0.5, 0.8333, 0.2494], ["H", 0.6667, 0.6667, 0.2494], ["H", 0.6667, 0.1667, 0.2494], ["H", 0.8333, 0.5, 0.2494], ["H", 0.0, 0.8333, 0.2494], ["H", 1.0, 0.3333, 0.2494], ["Nb", 0.8367, 0.9738, 0.6429], ["O", 0.6443, 0.3259, 0.961], ["Ga", 0.9686, 0.3042, 0.9474], ["O", 0.9469, 0.3364, 0.7771], ["Ga", 0.4734, 0.2082, 0.8787], ["Ga", 0.3641, 0.9845, 0.6364], ["O", 0.9533, 0.6389, 0.778], ["O", 0.8309, 0.1549, 0.6178], ["O", 0.7776, 0.5981, 0.8681], ["O", 0.4588, 0.4616, 0.6183], ["O", 0.8418, 0.3258, 0.6545], ["O", 0.2107, 0.6642, 0.8073], ["O", 0.666, 0.9851, 0.6595], ["Ga", 0.3513, 0.2512, 0.7514], ["O", 0.7186, 0.4938, 0.6687], ["O", 0.6254, 0.7112, 0.7629], ["Ga", 0.2771, 0.4466, 0.7941], ["O", 0.4445, 0.1365, 0.7536], ["O", 0.0696, 0.7898, 0.8668], ["Ga", 0.8138, 0.3404, 0.8516], ["O", 0.5088, 0.7542, 0.7217], ["Ga", 0.0405, 0.8386, 0.9427], ["O", 0.7352, 0.1647, 0.7089], ["Ga", 0.8228, 0.1399, 0.7865], ["O", 0.6041, 0.2984, 0.7079], ["Ga", 0.0123, 0.0588, 0.7422], ["O", 0.6566, 0.3344, 0.62], ["O", 0.7183, 0.3593, 0.7618], ["Nb", 0.5074, 0.37, 0.9387], ["O", 0.9334, 0.0913, 0.8062], ["O", 0.8064, 0.1693, 0.9652], ["O", 0.3431, 0.1802, 0.9632], ["O", 0.347, 0.6654, 0.6183], ["O", 0.3072, 0.6633, 0.9587], ["O", 0.5175, 0.1325, 0.6596], ["O", 0.1944, 0.008, 0.9206], ["O", 0.9351, 0.2628, 0.8567], ["O", 0.185, 0.8424, 0.7603], ["O", 0.504, 0.0309, 0.9579], ["O", 0.1617, 0.3363, 0.6208], ["O", 0.6642, 0.6194, 0.7089], ["O", 0.4452, 0.4104, 0.7283], ["O", 0.879, 0.9564, 0.7141], ["Ga", 0.0, 0.7856, 0.7522], ["Ga", 0.7425, 0.7, 0.9404], ["O", 0.676, 0.7963, 0.9581], ["O", 0.9662, 0.9946, 0.6168], ["Ga", 0.3406, 0.4974, 0.6449], ["O", 0.3348, 0.305, 0.919], ["O", 0.0055, 0.2192, 0.7291], ["Ga", 0.1705, 0.9638, 0.8506], ["O", 0.4852, 0.4718, 0.9657], ["Nb", 0.9415, 0.6627, 0.89], ["Ga", 0.5129, 0.0683, 0.8349], ["Ga", 0.1846, 0.6592, 0.6402], ["O", 0.5065, 0.1949, 0.9159], ["Ga", 0.9588, 0.9306, 0.8092], ["Nb", 0.1543, 0.1618, 0.9331], ["O", 0.0297, 0.9956, 0.9597], ["Ga", 0.5217, 0.5996, 0.7329], ["O", 0.2195, 0.6753, 0.7133], ["Ga", 0.5778, 0.2041, 0.781], ["O", 0.92, 0.4718, 0.879], ["O", 0.6893, 0.1644, 0.8033], ["O", 0.2035, 0.8294, 0.6194], ["O", 0.7599, 0.0262, 0.7566], ["Ga", 0.0483, 0.6283, 0.7028], ["Ga", 0.3988, 0.7723, 0.8063], ["Ga", 0.0164, 0.3334, 0.6428], ["Ga", 0.0644, 0.3929, 0.7451], ["O", 0.019, 0.5092, 0.6184], ["O", 0.8221, 0.2503, 0.9179], ["Ga", 0.9709, 0.3382, 0.8931], ["O", 0.6048, 0.4917, 0.811], ["O", 0.4617, 0.1724, 0.8106], ["Ga", 0.4845, 0.3191, 0.6358], ["Ga", 0.3833, 0.7561, 0.6945], ["O", 0.1979, 0.8636, 0.9629], ["Ga", 0.5984, 0.8653, 0.7527], ["O", 0.4371, 0.3244, 0.8585], ["O", 0.1739, 0.4941, 0.6596], ["O", 0.9462, 0.1498, 0.6659], ["O", 0.456, 0.6696, 0.6668], ["O", 0.0197, 0.6285, 0.665], ["O", 0.8412, 0.6276, 0.6178], ["Ga", 0.1289, 0.756, 0.7961], ["Ga", 0.5102, 0.8171, 0.6405], ["O", 0.1142, 0.2736, 0.9622], ["Ga", 0.0447, 0.2027, 0.8369], ["O", 0.4541, 0.8746, 0.7708], ["O", 0.839, 0.837, 0.6641], ["Ga", 0.6697, 0.1868, 0.9425], ["O", 0.5023, 0.9035, 0.8307], ["O", 0.6686, 0.8407, 0.6185], ["O", 0.1081, 0.8885, 0.8141], ["O", 0.2033, 0.3538, 0.8257], ["O", 0.8771, 0.6922, 0.9631], ["O", 0.6444, 0.5295, 0.9213], ["Ga", 0.5521, 0.1157, 0.6962], ["Ga", 0.8719, 0.1185, 0.7017], ["Ga", 0.3425, 0.0297, 0.9446], ["O", 0.9604, 0.7341, 0.7157], ["O", 0.9568, 0.911, 0.7681], ["O", 0.193, 0.1117, 0.7374], ["O", 0.238, 0.4727, 0.7587], ["O", 0.0401, 0.1671, 0.9082], ["O", 0.4257, 0.3719, 0.667], ["Ga", 0.362, 0.9412, 0.7474], ["O", 0.3469, 0.8275, 0.6596], ["Ga", 0.6129, 0.6546, 0.7989], ["O", 0.9983, 0.4719, 0.964], ["Ga", 0.146, 0.5943, 0.9404], ["Nb", 0.8457, 0.5068, 0.644], ["Ga", 0.8263, 0.7781, 0.6998], ["Ga", 0.4356, 0.322, 0.8215], ["Ga", 0.5603, 0.4325, 0.6946], ["O", 0.8393, 0.4641, 0.8225], ["O", 0.9559, 0.4565, 0.7236], ["O", 0.3619, 0.3321, 0.7862], ["O", 0.3564, 0.1435, 0.6198], ["Ga", 0.8723, 0.4494, 0.7856], ["O", 0.3544, 0.0362, 0.8596], ["O", 0.6319, 0.2104, 0.8595], ["Ga", 0.7656, 0.3329, 0.7257], ["O", 0.0572, 0.0415, 0.8439], ["O", 0.8952, 0.778, 0.9137], ["O", 0.519, 0.9927, 0.6169], ["Ga", 0.7668, 0.5843, 0.8318], ["O", 0.0671, 0.6809, 0.9206], ["O", 0.4315, 0.9493, 0.7122], ["O", 0.1033, 0.4334, 0.9189], ["O", 0.7926, 0.7545, 0.8154], ["Ga", 0.6833, 0.1511, 0.6401], ["O", 0.436, 0.6245, 0.8052]]}, "structure_after_r2scan": {"lattice_angstrom": [[9.567, 5.524, 0.0], [-9.567, 5.524, 0.0], [0.0, 0.0, 48.303]], "sites_fractional": [["Ga", 0.0038, 0.5028, 0.5803], ["Ga", 0.1701, 0.8347, 0.5817], ["Ga", 0.0001, 0.0034, 0.5796], ["Ga", 0.1674, 0.336, 0.5832], ["Ga", 0.3358, 0.669, 0.5803], ["Ga", 0.3343, 0.1658, 0.5812], ["Ga", 0.4959, 0.5011, 0.581], ["Ga", 0.6689, 0.8366, 0.5805], ["Ga", 0.5037, 0.0017, 0.5788], ["Ga", 0.6666, 0.3375, 0.5808], ["Ga", 0.8352, 0.6662, 0.5804], ["Ga", 0.8347, 0.1685, 0.5795], ["N", 0.1692, 0.6696, 0.5674], ["N", 0.3348, 0.001, 0.5674], ["N", 0.1698, 0.1701, 0.5686], ["N", 0.3313, 0.501, 0.5674], ["N", 0.5023, 0.8344, 0.5669], ["N", 0.4993, 0.3349, 0.5679], ["N", 0.6671, 0.6673, 0.5686], ["N", 0.8329, 0.0013, 0.5663], ["N", 0.6683, 0.1717, 0.5673], ["N", 0.835, 0.4995, 0.5672], ["N", 0.0027, 0.8355, 0.5685], ["N", 0.0023, 0.3352, 0.5677], ["Ga", 0.1671, 0.6672, 0.5271], ["Ga", 0.3331, 0.0001, 0.5271], ["Ga", 0.1676, 0.1681, 0.5276], ["Ga", 0.3325, 0.4997, 0.5273], ["Ga", 0.5002, 0.833, 0.5268], ["Ga", 0.4999, 0.3335, 0.5273], ["Ga", 0.6665, 0.6666, 0.5275], ["Ga", 0.8329, 0.0, 0.5265], ["Ga", 0.6672, 0.1679, 0.5269], ["Ga", 0.8336, 0.4995, 0.527], ["Ga", 0.0007, 0.8336, 0.5275], ["Ga", 0.0011, 0.3339, 0.5273], ["N", 0.0, 0.5, 0.5138], ["N", 0.1667, 0.8333, 0.5138], ["N", 0.0, 0.0, 0.5138], ["N", 0.1667, 0.3333, 0.5138], ["N", 0.3333, 0.6667, 0.5138], ["N", 0.3333, 0.1667, 0.5138], ["N", 0.5, 0.5, 0.5138], ["N", 0.6667, 0.8333, 0.5138], ["N", 0.5, 0.0, 0.5138], ["N", 0.6667, 0.3333, 0.5138], ["N", 0.8333, 0.6667, 0.5138], ["N", 0.8333, 0.1667, 0.5138], ["Ga", 0.0, 0.5, 0.4733], ["Ga", 0.1667, 0.8333, 0.4733], ["Ga", 0.0, 0.0, 0.4733], ["Ga", 0.1667, 0.3333, 0.4733], ["Ga", 0.3333, 0.6667, 0.4733], ["Ga", 0.3333, 0.1667, 0.4733], ["Ga", 0.5, 0.5, 0.4733], ["Ga", 0.6667, 0.8333, 0.4733], ["Ga", 0.5, 0.0, 0.4733], ["Ga", 0.6667, 0.3333, 0.4733], ["Ga", 0.8333, 0.6667, 0.4733], ["Ga", 0.8333, 0.1667, 0.4733], ["N", 0.1667, 0.6667, 0.4601], ["N", 0.3333, 1.0, 0.4601], ["N", 0.1667, 0.1667, 0.4601], ["N", 0.3333, 0.5, 0.4601], ["N", 0.5, 0.8333, 0.4601], ["N", 0.5, 0.3333, 0.4601], ["N", 0.6667, 0.6667, 0.4601], ["N", 0.8333, 1.0, 0.4601], ["N", 0.6667, 0.1667, 0.4601], ["N", 0.8333, 0.5, 0.4601], ["N", 0.0, 0.8333, 0.4601], ["N", 1.0, 0.3333, 0.4601], ["Ga", 0.1667, 0.6667, 0.4196], ["Ga", 0.3333, 1.0, 0.4196], ["Ga", 0.1667, 0.1667, 0.4196], ["Ga", 0.3333, 0.5, 0.4196], ["Ga", 0.5, 0.8333, 0.4196], ["Ga", 0.5, 0.3333, 0.4196], ["Ga", 0.6667, 0.6667, 0.4196], ["Ga", 0.8333, 1.0, 0.4196], ["Ga", 0.6667, 0.1667, 0.4196], ["Ga", 0.8333, 0.5, 0.4196], ["Ga", 0.0, 0.8333, 0.4196], ["Ga", 1.0, 0.3333, 0.4196], ["N", 0.0, 0.5, 0.4063], ["N", 0.1667, 0.8333, 0.4063], ["N", 0.0, 0.0, 0.4063], ["N", 0.1667, 0.3333, 0.4063], ["N", 0.3333, 0.6667, 0.4063], ["N", 0.3333, 0.1667, 0.4063], ["N", 0.5, 0.5, 0.4063], ["N", 0.6667, 0.8333, 0.4063], ["N", 0.5, 0.0, 0.4063], ["N", 0.6667, 0.3333, 0.4063], ["N", 0.8333, 0.6667, 0.4063], ["N", 0.8333, 0.1667, 0.4063], ["Ga", 0.0, 0.5, 0.3658], ["Ga", 0.1667, 0.8333, 0.3658], ["Ga", 0.0, 0.0, 0.3658], ["Ga", 0.1667, 0.3333, 0.3658], ["Ga", 0.3333, 0.6667, 0.3658], ["Ga", 0.3333, 0.1667, 0.3658], ["Ga", 0.5, 0.5, 0.3658], ["Ga", 0.6667, 0.8333, 0.3658], ["Ga", 0.5, 0.0, 0.3658], ["Ga", 0.6667, 0.3333, 0.3658], ["Ga", 0.8333, 0.6667, 0.3658], ["Ga", 0.8333, 0.1667, 0.3658], ["N", 0.1667, 0.6667, 0.3525], ["N", 0.3333, 1.0, 0.3525], ["N", 0.1667, 0.1667, 0.3525], ["N", 0.3333, 0.5, 0.3525], ["N", 0.5, 0.8333, 0.3525], ["N", 0.5, 0.3333, 0.3525], ["N", 0.6667, 0.6667, 0.3525], ["N", 0.8333, 1.0, 0.3525], ["N", 0.6667, 0.1667, 0.3525], ["N", 0.8333, 0.5, 0.3525], ["N", 0.0, 0.8333, 0.3525], ["N", 1.0, 0.3333, 0.3525], ["H", 0.3333, 1.0, 0.3314], ["H", 0.1667, 0.1667, 0.3314], ["H", 0.3333, 0.5, 0.3314], ["H", 0.5, 0.8333, 0.3314], ["H", 0.6667, 0.6667, 0.3314], ["H", 0.6667, 0.1667, 0.3314], ["H", 0.8333, 0.5, 0.3314], ["H", 0.0, 0.8333, 0.3314], ["H", 1.0, 0.3333, 0.3314], ["Ga", 0.9988, 0.4975, 0.0013], ["Ga", 0.1709, 0.8364, 0.0018], ["Ga", 0.0031, 0.0008, 0.9989], ["Ga", 0.1624, 0.3294, 0.9998], ["Ga", 0.3279, 0.6664, 0.9959], ["Ga", 0.336, 0.1709, 0.002], ["Ga", 0.4978, 0.5011, 0.0036], ["Ga", 0.6677, 0.8279, 0.9961], ["Ga", 0.5022, 0.0025, 0.9979], ["Ga", 0.665, 0.3352, 0.0005], ["Ga", 0.8392, 0.6701, 0.0011], ["Ga", 0.8285, 0.1638, 0.0017], ["N", 0.1654, 0.6666, 0.0134], ["N", 0.3389, 0.0035, 0.0135], ["N", 0.1671, 0.1671, 0.0136], ["N", 0.3274, 0.5006, 0.0125], ["N", 0.5006, 0.8329, 0.01], ["N", 0.5013, 0.3351, 0.015], ["N", 0.6692, 0.6669, 0.0135], ["N", 0.8328, 0.9965, 0.0118], ["N", 0.6628, 0.1669, 0.0136], ["N", 0.8328, 0.4996, 0.0133], ["N", 0.0044, 0.8374, 0.0141], ["N", 0.9982, 0.33, 0.0141], ["Ga", 0.1672, 0.6666, 0.0535], ["Ga", 0.335, 0.0006, 0.0538], ["Ga", 0.1662, 0.1666, 0.0538], ["Ga", 0.3312, 0.5005, 0.0532], ["Ga", 0.5002, 0.8331, 0.0518], ["Ga", 0.5005, 0.3333, 0.0546], ["Ga", 0.6677, 0.6679, 0.0537], ["Ga", 0.833, 0.9984, 0.0528], ["Ga", 0.6653, 0.1662, 0.0537], ["Ga", 0.8331, 0.4999, 0.0537], ["Ga", 0.0008, 0.8344, 0.054], ["Ga", 0.0, 0.3328, 0.054], ["N", 0.0, 0.5, 0.067], ["N", 0.1667, 0.8333, 0.067], ["N", 0.0, 0.0, 0.067], ["N", 0.1667, 0.3333, 0.067], ["N", 0.3333, 0.6667, 0.067], ["N", 0.3333, 0.1667, 0.067], ["N", 0.5, 0.5, 0.067], ["N", 0.6667, 0.8333, 0.067], ["N", 0.5, 0.0, 0.067], ["N", 0.6667, 0.3333, 0.067], ["N", 0.8333, 0.6667, 0.067], ["N", 0.8333, 0.1667, 0.067], ["Ga", 0.0, 0.5, 0.1075], ["Ga", 0.1667, 0.8333, 0.1075], ["Ga", 0.0, 0.0, 0.1075], ["Ga", 0.1667, 0.3333, 0.1075], ["Ga", 0.3333, 0.6667, 0.1075], ["Ga", 0.3333, 0.1667, 0.1075], ["Ga", 0.5, 0.5, 0.1075], ["Ga", 0.6667, 0.8333, 0.1075], ["Ga", 0.5, 0.0, 0.1075], ["Ga", 0.6667, 0.3333, 0.1075], ["Ga", 0.8333, 0.6667, 0.1075], ["Ga", 0.8333, 0.1667, 0.1075], ["N", 0.1667, 0.6667, 0.1208], ["N", 0.3333, 1.0, 0.1208], ["N", 0.1667, 0.1667, 0.1208], ["N", 0.3333, 0.5, 0.1208], ["N", 0.5, 0.8333, 0.1208], ["N", 0.5, 0.3333, 0.1208], ["N", 0.6667, 0.6667, 0.1208], ["N", 0.8333, 1.0, 0.1208], ["N", 0.6667, 0.1667, 0.1208], ["N", 0.8333, 0.5, 0.1208], ["N", 0.0, 0.8333, 0.1208], ["N", 1.0, 0.3333, 0.1208], ["Ga", 0.1667, 0.6667, 0.1613], ["Ga", 0.3333, 1.0, 0.1613], ["Ga", 0.1667, 0.1667, 0.1613], ["Ga", 0.3333, 0.5, 0.1613], ["Ga", 0.5, 0.8333, 0.1613], ["Ga", 0.5, 0.3333, 0.1613], ["Ga", 0.6667, 0.6667, 0.1613], ["Ga", 0.8333, 1.0, 0.1613], ["Ga", 0.6667, 0.1667, 0.1613], ["Ga", 0.8333, 0.5, 0.1613], ["Ga", 0.0, 0.8333, 0.1613], ["Ga", 1.0, 0.3333, 0.1613], ["N", 0.0, 0.5, 0.1746], ["N", 0.1667, 0.8333, 0.1746], ["N", 0.0, 0.0, 0.1746], ["N", 0.1667, 0.3333, 0.1746], ["N", 0.3333, 0.6667, 0.1746], ["N", 0.3333, 0.1667, 0.1746], ["N", 0.5, 0.5, 0.1746], ["N", 0.6667, 0.8333, 0.1746], ["N", 0.5, 0.0, 0.1746], ["N", 0.6667, 0.3333, 0.1746], ["N", 0.8333, 0.6667, 0.1746], ["N", 0.8333, 0.1667, 0.1746], ["Ga", 0.0, 0.5, 0.2151], ["Ga", 0.1667, 0.8333, 0.2151], ["Ga", 0.0, 0.0, 0.2151], ["Ga", 0.1667, 0.3333, 0.2151], ["Ga", 0.3333, 0.6667, 0.2151], ["Ga", 0.3333, 0.1667, 0.2151], ["Ga", 0.5, 0.5, 0.2151], ["Ga", 0.6667, 0.8333, 0.2151], ["Ga", 0.5, 0.0, 0.2151], ["Ga", 0.6667, 0.3333, 0.2151], ["Ga", 0.8333, 0.6667, 0.2151], ["Ga", 0.8333, 0.1667, 0.2151], ["N", 0.1667, 0.6667, 0.2283], ["N", 0.3333, 1.0, 0.2283], ["N", 0.1667, 0.1667, 0.2283], ["N", 0.3333, 0.5, 0.2283], ["N", 0.5, 0.8333, 0.2283], ["N", 0.5, 0.3333, 0.2283], ["N", 0.6667, 0.6667, 0.2283], ["N", 0.8333, 1.0, 0.2283], ["N", 0.6667, 0.1667, 0.2283], ["N", 0.8333, 0.5, 0.2283], ["N", 0.0, 0.8333, 0.2283], ["N", 1.0, 0.3333, 0.2283], ["H", 0.3333, 1.0, 0.2494], ["H", 0.1667, 0.1667, 0.2494], ["H", 0.3333, 0.5, 0.2494], ["H", 0.5, 0.8333, 0.2494], ["H", 0.6667, 0.6667, 0.2494], ["H", 0.6667, 0.1667, 0.2494], ["H", 0.8333, 0.5, 0.2494], ["H", 0.0, 0.8333, 0.2494], ["H", 1.0, 0.3333, 0.2494], ["Nb", 0.8414, 0.9981, 0.6422], ["O", 0.6459, 0.3319, 0.9616], ["Ga", 0.9697, 0.308, 0.9459], ["O", 0.9544, 0.3765, 0.7765], ["Ga", 0.4698, 0.2415, 0.8804], ["Ga", 0.3631, 0.9979, 0.6364], ["O", 0.9586, 0.677, 0.7773], ["O", 0.8305, 0.1689, 0.6177], ["O", 0.7783, 0.6379, 0.8678], ["O", 0.4621, 0.4731, 0.6186], ["O", 0.842, 0.3414, 0.6547], ["O", 0.2117, 0.7006, 0.8081], ["O", 0.6687, 0.0061, 0.6597], ["Ga", 0.3591, 0.2875, 0.7511], ["O", 0.7213, 0.5142, 0.6688], ["O", 0.6286, 0.7456, 0.7629], ["Ga", 0.2818, 0.4814, 0.7934], ["O", 0.45, 0.1727, 0.755], ["O", 0.0713, 0.8196, 0.8679], ["Ga", 0.8064, 0.3632, 0.8482], ["O", 0.515, 0.7882, 0.7213], ["Ga", 0.0387, 0.8426, 0.9437], ["O", 0.7357, 0.194, 0.709], ["Ga", 0.8303, 0.1815, 0.7861], ["O", 0.6014, 0.325, 0.7083], ["Ga", 0.0175, 0.0959, 0.7419], ["O", 0.6572, 0.3432, 0.6203], ["O", 0.7212, 0.3953, 0.7617], ["Nb", 0.5112, 0.3757, 0.9392], ["O", 0.941, 0.131, 0.8054], ["O", 0.807, 0.1753, 0.9643], ["O", 0.3458, 0.1834, 0.9636], ["O", 0.3515, 0.6803, 0.6188], ["O", 0.3012, 0.6634, 0.9588], ["O", 0.5154, 0.1522, 0.6595], ["O", 0.1955, 0.0091, 0.9217], ["O", 0.9376, 0.2982, 0.8553], ["O", 0.1924, 0.8825, 0.7611], ["O", 0.5045, 0.0365, 0.958], ["O", 0.1627, 0.3487, 0.621], ["O", 0.6736, 0.6504, 0.709], ["O", 0.4497, 0.446, 0.7277], ["O", 0.88, 0.9878, 0.7147], ["Ga", 0.0092, 0.8254, 0.7519], ["Ga", 0.7385, 0.7068, 0.941], ["O", 0.6704, 0.7997, 0.959], ["O", 0.97, 0.0121, 0.6167], ["Ga", 0.3476, 0.5128, 0.646], ["O", 0.3399, 0.3069, 0.9183], ["O", 0.0056, 0.2527, 0.7288], ["Ga", 0.1632, 0.9931, 0.8519], ["O", 0.4858, 0.475, 0.9663], ["Nb", 0.9379, 0.6873, 0.89], ["Ga", 0.499, 0.0999, 0.8368], ["Ga", 0.1882, 0.6727, 0.6401], ["O", 0.5166, 0.2123, 0.9159], ["Ga", 0.9607, 0.9671, 0.8089], ["Nb", 0.1579, 0.166, 0.934], ["O", 0.0335, 0.001, 0.9609], ["Ga", 0.5317, 0.6355, 0.7323], ["O", 0.2198, 0.6978, 0.7135], ["Ga", 0.5838, 0.2437, 0.7827], ["O", 0.9021, 0.4928, 0.8777], ["O", 0.7059, 0.2155, 0.8044], ["O", 0.2042, 0.8394, 0.6196], ["O", 0.7601, 0.062, 0.7573], ["Ga", 0.0507, 0.6587, 0.7026], ["Ga", 0.3996, 0.8074, 0.8061], ["Ga", 0.0206, 0.3522, 0.6425], ["Ga", 0.0685, 0.4297, 0.744], ["O", 0.0207, 0.519, 0.6188], ["O", 0.8212, 0.2612, 0.9172], ["Ga", 0.9579, 0.372, 0.8921], ["O", 0.6015, 0.5281, 0.8128], ["O", 0.4637, 0.2109, 0.8115], ["Ga", 0.4835, 0.3295, 0.6362], ["Ga", 0.3848, 0.7812, 0.6949], ["O", 0.195, 0.8618, 0.9637], ["Ga", 0.602, 0.8996, 0.7525], ["O", 0.4311, 0.3539, 0.8595], ["O", 0.1791, 0.5109, 0.6598], ["O", 0.9498, 0.1727, 0.6659], ["O", 0.4594, 0.6882, 0.6677], ["O", 0.0211, 0.6458, 0.6649], ["O", 0.843, 0.6386, 0.6176], ["Ga", 0.1308, 0.7926, 0.7964], ["Ga", 0.5138, 0.8339, 0.6409], ["O", 0.1168, 0.2814, 0.9617], ["Ga", 0.0496, 0.2381, 0.8367], ["O", 0.4582, 0.9088, 0.7708], ["O", 0.8449, 0.8658, 0.6646], ["Ga", 0.6695, 0.1948, 0.942], ["O", 0.4989, 0.9427, 0.83], ["O", 0.6714, 0.8578, 0.6189], ["O", 0.1064, 0.9212, 0.815], ["O", 0.2165, 0.3818, 0.8252], ["O", 0.8739, 0.6985, 0.9636], ["O", 0.6484, 0.5366, 0.9218], ["Ga", 0.5531, 0.1442, 0.6961], ["Ga", 0.8719, 0.1476, 0.7012], ["Ga", 0.3388, 0.0277, 0.946], ["O", 0.9712, 0.772, 0.7153], ["O", 0.9635, 0.949, 0.7678], ["O", 0.1984, 0.1503, 0.7376], ["O", 0.2402, 0.5093, 0.7585], ["O", 0.0407, 0.1602, 0.9093], ["O", 0.4268, 0.3926, 0.6672], ["Ga", 0.3688, 0.9795, 0.7479], ["O", 0.3492, 0.8452, 0.6601], ["Ga", 0.6145, 0.6898, 0.799], ["O", 0.9976, 0.4744, 0.9636], ["Ga", 0.1417, 0.6013, 0.9401], ["Nb", 0.8474, 0.5212, 0.6443], ["Ga", 0.834, 0.812, 0.7001], ["Ga", 0.4288, 0.357, 0.8225], ["Ga", 0.5647, 0.4631, 0.6943], ["O", 0.841, 0.5018, 0.8215], ["O", 0.9544, 0.4886, 0.7233], ["O", 0.3698, 0.3709, 0.7853], ["O", 0.354, 0.1546, 0.6201], ["Ga", 0.8774, 0.4881, 0.7847], ["O", 0.3476, 0.0688, 0.861], ["O", 0.6276, 0.2423, 0.8596], ["Ga", 0.7646, 0.3618, 0.7258], ["O", 0.0534, 0.0735, 0.8445], ["O", 0.8921, 0.7945, 0.915], ["O", 0.5185, 0.0067, 0.6174], ["Ga", 0.7693, 0.6208, 0.8316], ["O", 0.058, 0.6864, 0.9204], ["O", 0.4307, 0.9797, 0.7125], ["O", 0.0977, 0.4421, 0.9172], ["O", 0.7946, 0.7914, 0.815], ["Ga", 0.6822, 0.1688, 0.6395], ["O", 0.4376, 0.6609, 0.8051]]}, "definitions": "The barrier for holes is the channel's valence edge less the insulator's, and that for electrons is the insulator's conduction edge less the channel's. By our own rule, the glass's valence edge passes over one filled level for every 20 anions, which in oxides usually puts it 0.2 to 0.7 eV under the highest, and with nitrogen can put it further. Its conduction edge passes over up to as many empty levels that are spread over fewer than ten atoms.", "run_times": ["r²SCAN and HSE06 on the channel's crystal (4 atoms): 11 s on 16 vCPUs (Intel Xeon).", "melt, quench and vibrations of the glass with PET-MAD, 6 runs (120 atoms): 2,551 to 3,313 s each on 4 vCPUs (AMD EPYC).", "r²SCAN relaxation of the glass in the DFT code, 6 runs (120 atoms): 232 to 789 s each on 16 vCPUs (AMD EPYC, Intel Xeon).", "levels of the glass in the DFT code, once with HSE06 and twice with dielectric-dependent PBE0, 6 runs (120 atoms): 422 to 808 s each on 16 vCPUs (AMD EPYC, Intel Xeon).", "melt and quench of the insulator on the channel with PET-MAD, 10 runs (302 atoms): 739 to 1,854 s each on 16 vCPUs (AMD EPYC, Intel Xeon).", "r²SCAN relaxation of the stack in the DFT code, 10 runs (392 atoms): 300 to 1,055 s each on 16 vCPUs (AMD EPYC, Intel Xeon)."]}